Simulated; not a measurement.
{"material": "PdPb₂ on 3C-SiC(001)", "family": "contacts to silicon carbide", "design": {"semiconductor": "3C-SiC", "face": "(001)", "contact": "PdPb2"}, "name": "PdPb₂ on 3C-SiC(001)", "semiconductor": "3C-SiC", "semiconductor_face": "(001)", "contact": "PdPb2", "contact_structure": "relaxed from COD 1524520", "contact_space_group": "I4/mcm", "spin": "none, so any magnetic order is left out", "terminating_element": null, "segregated_element": null, "method": "Periodic cells of alternating semiconductor and contact, each with two interfaces and its own orientation of the contact, which takes the strain. The learned potential PET-MAD chose each cell's endings and arrangement. Our DFT code then relaxed all but the semiconductor's middle in r²SCAN (PAW, 480 eV). A barrier joins r²SCAN's Fermi level to the bulk's HSE06 band edges through the electrostatic potential in that middle, with spin–orbit coupling in the valence edge. It and the interface energy are means of the cell's two interfaces. The interface energy is against the bulk semiconductor and the strained contact, whose strain energy is the learned potential's, at the chemical potentials given, which are in the middle of any range that is left free, and against the pure element for any added atoms. That with no reservoir has each cell at the potentials that favour it least, of those that the two crystals allow. A relaxation has settled once its forces are under 0.12 eV/Å and the next step promises under 0.03 eV, or once they are under 0.35 eV/Å and two steps have gained under 0.03 eV.", "check_against_measurements": {"summary": "This method failed its comparison with measurements on such contacts. Against 8 published barriers of cleanly laid or reacted contacts on bare 6H-SiC, it was 0.39 eV off (root mean square), and 0.18 eV too high on average. Seven more, on oxygen-covered 3C-SiC, were 0.71 eV too low. Over all 15, the difference between two contacts was 0.51 eV off, which is worse than the 0.41 eV of predicting none, and had the right sign in only 12 of 23 pairs that differ by 0.2 eV or more. Most compounds, and interface energies, are unchecked. The calculated gaps are 0.11 to 0.14 eV under the measured ones in Hara's thesis (Kyoto University). So these values are this method's, and aren't known to be a real contact's.", "properties": {}}, "notes": ["every interface is clean and at 0 K; the search lets the outer 3 to 4 Å of each crystal mix, which for a reactive metal can take up most or all of the contact, as that may be only 11 Å thick", "the search is short and can miss the lowest arrangement, and the barriers have no image lowering or band bending", "the k-mesh is shifted to leave out the zone's centre, so states at a band's very edge aren't sampled; a negative barrier means that the Fermi level lies in the band, and its size is rough", "VASP supplied the band edges' small steps from the k-mesh to the true extrema, and the spin–orbit shift"], "electron_barrier_eV": 0.71, "hole_barrier_eV": 1.51, "hse06_band_gap_eV": 2.22, "interface_energy_J_per_m2": 1.05, "interface_energy_with_no_reservoir_J_per_m2": 1.67, "values_are": "means over the cells", "cells_without_a_result": 0, "barrier_standard_error_eV": 0.19, "barrier_standard_error_is": "from the 0.27 eV by which such a contact's cells usually scatter", "chemical_potentials_against_the_elements_eV": {"Si": -0.36, "C": -0.36, "Pd": -0.33, "Pb": -0.17}, "cells": [{"contact_face": "(001)", "contact_strains_percent": [-0.6, -0.7], "area_angstrom2": 47.4, "formula": "C50Pb16Pd14Si55", "electron_barrier_eV": 0.78, "hole_barrier_eV": 1.45, "interface_energy_J_per_m2": 1.06, "rough_electron_barriers_at_the_semiconductors_upper_and_lower_faces_from_the_field_in_its_middle_eV": [0.9, 0.66], "k_mesh": [4, 4, 1], "largest_force_eV_per_angstrom": 0.09, "relaxation_settled": true, "thickest_mixed_layer_angstrom": 0.0, "contact_atoms": 30, "contact_atoms_over_3.6_angstrom_from_the_semiconductors": 21, "structure_from_the_learned_potential": {"lattice_angstrom": [[3.079, 6.157, 0.0], [-6.157, 3.079, 0.0], [0.009, -3.059, 38.087]], "species": ["Pd", "Pd", "Pb", "Pb", "Pb", "Pb", "Pd", "Pd", "Pd", "Pd", "Si", "Si", "Si", "Si", "Si", "C", "C", "C", "C", "C", "Si", "Si", "Si", "Si", "Si", "C", "C", "C", "C", "C", "Si", "Si", "Si", "Si", "Si", "C", "C", "C", "C", "C", "Si", "Si", "Si", "Si", "Si", "C", "C", "C", "C", "C", "Si", "Si", "Si", "Si", "Si", "C", "C", "C", "C", "C", "Si", "Si", "Si", "Si", "Si", "C", "C", "C", "C", "C", "Si", "Si", "Si", "Si", "Si", "C", "C", "C", "C", "C", "Si", "Si", "Si", "Si", "Si", "C", "C", "C", "C", "C", "Si", "Si", "Si", "Si", "Si", "C", "C", "C", "C", "C", "Si", "Si", "Si", "Si", "Si", "C", "C", "C", "C", "C", "Si", "Si", "Si", "Si", "Si", "Pd", "Pd", "Pd", "Pd", "Pb", "Pb", "Pb", "Pb", "Pd", "Pd", "Pb", "Pb", "Pb", "Pb", "Pd", "Pd", "Pb", "Pb", "Pb", "Pb"], "cartesian_positions_angstrom": [[0.228, 4.532, -15.512], [-4.387, 2.83, -15.442], [-4.507, 5.491, -14.276], [-1.761, 2.937, -14.166], [-1.417, 6.376, -14.007], [2.36, 5.731, -13.597], [0.07, 4.688, -12.121], [-3.062, 4.487, -12.1], [-0.028, 1.832, -12.092], [-3.127, 1.584, -12.013], [1.756, 4.62, -10.39], [-1.781, 7.701, -10.383], [-1.523, 4.612, -10.37], [-4.624, 4.624, -10.351], [-1.52, 1.552, -10.328], [-1.551, 6.152, -9.277], [1.549, 6.162, -9.266], [-4.642, 3.084, -9.263], [-4.601, 6.163, -9.26], [-1.536, 3.091, -9.244], [-0.004, 6.16, -8.195], [-3.092, 3.079, -8.178], [0.014, 3.091, -8.171], [-3.075, 6.147, -8.164], [-0.003, 0.014, -8.158], [-0.004, 7.695, -7.094], [0.001, 4.629, -7.087], [-3.077, 7.698, -7.08], [0.0, 1.552, -7.077], [-3.083, 4.612, -7.077], [-1.543, 1.544, -5.994], [-1.538, 7.696, -5.991], [-1.539, 4.618, -5.993], [1.54, 4.623, -5.991], [-4.619, 4.62, -5.986], [-4.618, 3.079, -4.899], [1.539, 3.082, -4.899], [1.539, 6.162, -4.901], [-1.54, 3.08, -4.9], [-1.539, 6.156, -4.901], [0.0, 6.157, -3.81], [-3.079, 3.079, -3.81], [-3.079, 6.157, -3.81], [0.0, 0.0, -3.81], [0.0, 3.079, -3.81], [-3.079, 1.539, -2.721], [-3.079, 4.618, -2.721], [-3.079, 7.696, -2.721], [0.0, 1.539, -2.721], [0.0, 4.618, -2.721], [1.539, 4.618, -1.633], [-1.539, 1.539, -1.633], [-1.539, 4.618, -1.633], [-1.539, 7.696, -1.633], [-4.618, 4.618, -1.633], [1.539, 6.157, -0.544], [-1.539, 3.079, -0.544], [-1.539, 6.157, -0.544], [-4.618, 3.079, -0.544], [1.539, 3.079, -0.544], [-3.079, 6.157, 0.544], [0.0, 0.0, 0.544], [0.0, 3.079, 0.544], [0.0, 6.157, 0.544], [-3.079, 3.079, 0.544], [-3.079, 7.696, 1.633], [0.0, 1.539, 1.633], [0.0, 4.618, 1.633], [-3.079, 1.539, 1.633], [-3.079, 4.618, 1.633], [-1.539, 4.618, 2.721], [-1.539, 7.696, 2.721], [-4.618, 4.618, 2.721], [1.539, 4.618, 2.721], [-1.539, 1.539, 2.721], [-1.539, 6.157, 3.81], [-4.618, 3.079, 3.81], [1.539, 3.079, 3.81], [1.539, 6.157, 3.81], [-1.539, 3.079, 3.81], [0.001, 3.076, 4.9], [0.0, 6.156, 4.899], [-3.078, 3.077, 4.899], [-3.079, 6.156, 4.9], [0.0, -0.002, 4.9], [0.002, 4.615, 5.988], [-3.081, 4.616, 5.989], [0.001, 7.694, 5.99], [-0.002, 1.536, 5.992], [-3.076, 7.695, 5.992], [-1.539, 4.614, 7.074], [1.541, 4.616, 7.081], [-1.534, 7.695, 7.083], [-4.62, 4.614, 7.083], [-1.542, 1.533, 7.085], [-1.524, 6.151, 8.163], [1.536, 3.077, 8.169], [-1.556, 3.077, 8.167], [1.545, 6.15, 8.184], [-4.619, 3.077, 8.183], [-3.062, 6.154, 9.24], [-0.02, 3.076, 9.247], [0.006, 6.139, 9.271], [-3.084, 3.083, 9.279], [-3.073, 9.228, 9.284], [-0.008, 1.552, 10.348], [-3.071, 4.642, 10.35], [-3.061, 7.671, 10.354], [-0.007, 4.594, 10.359], [-0.002, 7.684, 10.358], [-4.619, 4.873, 11.444], [1.549, 4.349, 11.44], [-1.534, 1.522, 11.447], [-1.542, 4.653, 11.469], [-1.532, 7.631, 11.474], [-4.795, 3.166, 13.064], [1.584, 6.018, 13.109], [-1.94, 3.065, 13.144], [-1.361, 6.159, 13.328], [0.17, 3.908, 14.782], [-3.407, 4.66, 15.064], [-2.865, 7.958, 15.22], [-2.395, 1.349, 15.334], [-1.275, 5.897, 16.565], [0.307, 1.305, 16.583], [-4.298, 2.39, 18.114], [-3.848, 5.946, 18.12], [-1.251, 3.377, 18.0], [1.312, 5.881, 18.101], [0.234, 1.331, 19.587], [-1.278, 5.944, 19.584], [0.233, 3.934, 21.105], [-2.356, 1.409, 21.026], [-2.897, 7.973, 21.034], [-3.353, 4.46, 21.14]]}, "structure_relaxed_in_r2scan": {"lattice_angstrom": [[3.079, 6.157, 0.0], [-6.157, 3.079, 0.0], [-0.33, -2.92, 38.21]], "species": ["Pd", "Pd", "Pb", "Pb", "Pb", "Pb", "Pd", "Pd", "Pd", "Pd", "Si", "Si", "Si", "Si", "Si", "C", "C", "C", "C", "C", "Si", "Si", "Si", "Si", "Si", "C", "C", "C", "C", "C", "Si", "Si", "Si", "Si", "Si", "C", "C", "C", "C", "C", "Si", "Si", "Si", "Si", "Si", "C", "C", "C", "C", "C", "Si", "Si", "Si", "Si", "Si", "C", "C", "C", "C", "C", "Si", "Si", "Si", "Si", "Si", "C", "C", "C", "C", "C", "Si", "Si", "Si", "Si", "Si", "C", "C", "C", "C", "C", "Si", "Si", "Si", "Si", "Si", "C", "C", "C", "C", "C", "Si", "Si", "Si", "Si", "Si", "C", "C", "C", "C", "C", "Si", "Si", "Si", "Si", "Si", "C", "C", "C", "C", "C", "Si", "Si", "Si", "Si", "Si", "Pd", "Pd", "Pd", "Pd", "Pb", "Pb", "Pb", "Pb", "Pd", "Pd", "Pb", "Pb", "Pb", "Pb", "Pd", "Pd", "Pb", "Pb", "Pb", "Pb"], "cartesian_positions_angstrom": [[0.271, 4.318, -15.737], [-4.017, 2.798, -15.792], [-4.498, 5.294, -14.38], [-1.705, 2.94, -14.125], [-1.152, 6.261, -14.231], [2.851, 5.274, -12.809], [-0.035, 4.664, -12.135], [-3.056, 4.64, -12.143], [0.014, 1.78, -12.114], [-3.104, 1.59, -12.086], [1.542, 4.619, -10.331], [-1.602, 7.71, -10.348], [-1.579, 4.623, -10.344], [-4.598, 4.627, -10.346], [-1.527, 1.542, -10.342], [-1.559, 6.164, -9.255], [1.532, 6.165, -9.248], [-4.638, 3.09, -9.248], [-4.618, 6.162, -9.241], [-1.548, 3.084, -9.249], [-0.012, 6.167, -8.171], [-3.091, 3.08, -8.167], [-0.007, 3.087, -8.163], [-3.086, 6.16, -8.154], [-0.009, 0.011, -8.157], [-0.007, 7.701, -7.078], [-0.009, 4.627, -7.08], [-3.084, 7.704, -7.074], [-0.006, 1.548, -7.072], [-3.086, 4.619, -7.073], [-1.545, 1.544, -5.987], [-1.543, 7.7, -5.986], [-1.545, 4.62, -5.987], [1.533, 4.623, -5.988], [-4.623, 4.621, -5.984], [-4.619, 3.08, -4.898], [1.537, 3.082, -4.9], [1.537, 6.16, -4.9], [-1.541, 3.081, -4.899], [-1.541, 6.159, -4.9], [0.0, 6.157, -3.81], [-3.079, 3.079, -3.81], [-3.079, 6.157, -3.81], [0.0, 0.0, -3.81], [0.0, 3.079, -3.81], [-3.079, 1.539, -2.721], [-3.079, 4.618, -2.721], [-3.079, 7.696, -2.721], [0.0, 1.539, -2.721], [0.0, 4.618, -2.721], [1.539, 4.618, -1.633], [-1.539, 1.539, -1.633], [-1.539, 4.618, -1.633], [-1.539, 7.696, -1.633], [-4.618, 4.618, -1.633], [1.539, 6.157, -0.544], [-1.539, 3.079, -0.544], [-1.539, 6.157, -0.544], [-4.618, 3.079, -0.544], [1.539, 3.079, -0.544], [-3.079, 6.157, 0.544], [0.0, 0.0, 0.544], [0.0, 3.079, 0.544], [0.0, 6.157, 0.544], [-3.079, 3.079, 0.544], [-3.079, 7.696, 1.633], [0.0, 1.539, 1.633], [0.0, 4.618, 1.633], [-3.079, 1.539, 1.633], [-3.079, 4.618, 1.633], [-1.539, 4.618, 2.721], [-1.539, 7.696, 2.721], [-4.618, 4.618, 2.721], [1.539, 4.618, 2.721], [-1.539, 1.539, 2.721], [-1.539, 6.157, 3.81], [-4.618, 3.079, 3.81], [1.539, 3.079, 3.81], [1.539, 6.157, 3.81], [-1.539, 3.079, 3.81], [0.001, 3.076, 4.9], [0.0, 6.157, 4.9], [-3.078, 3.078, 4.9], [-3.079, 6.157, 4.9], [0.0, -0.002, 4.901], [0.003, 4.616, 5.986], [-3.081, 4.617, 5.988], [0.003, 7.696, 5.988], [-0.001, 1.536, 5.992], [-3.074, 7.695, 5.991], [-1.538, 4.615, 7.072], [1.542, 4.616, 7.079], [-1.531, 7.697, 7.081], [-4.619, 4.614, 7.083], [-1.54, 1.535, 7.083], [-1.521, 6.152, 8.154], [1.536, 3.077, 8.165], [-1.554, 3.078, 8.161], [1.55, 6.151, 8.176], [-4.615, 3.076, 8.182], [-3.06, 6.154, 9.23], [-0.022, 3.078, 9.243], [0.013, 6.141, 9.261], [-3.08, 3.086, 9.279], [-3.07, 9.228, 9.283], [-0.008, 1.552, 10.338], [-3.069, 4.645, 10.34], [-3.06, 7.668, 10.341], [-0.005, 4.601, 10.346], [0.009, 7.681, 10.352], [-4.622, 4.851, 11.437], [1.547, 4.375, 11.434], [-1.524, 1.514, 11.438], [-1.536, 4.679, 11.446], [-1.529, 7.624, 11.44], [-4.719, 3.12, 13.078], [1.627, 6.042, 13.145], [-1.865, 3.092, 13.15], [-1.402, 6.185, 13.352], [0.141, 4.032, 14.765], [-3.505, 4.813, 14.896], [-2.811, 8.027, 15.252], [-2.434, 1.433, 15.282], [-1.278, 5.93, 16.517], [0.331, 1.27, 16.725], [-4.214, 2.446, 18.161], [-3.791, 5.884, 18.108], [-1.18, 3.42, 17.941], [1.305, 5.859, 18.05], [0.25, 1.308, 19.606], [-1.25, 5.999, 19.491], [0.144, 3.922, 21.027], [-2.452, 1.53, 20.95], [-2.994, 7.989, 20.964], [-3.528, 4.561, 21.399]]}}, {"contact_face": "(110)", "contact_strains_percent": [4.3, -5.8], "area_angstrom2": 56.9, "formula": "C60Pb23Pd18Si66", "electron_barrier_eV": 0.65, "hole_barrier_eV": 1.58, "interface_energy_J_per_m2": 1.05, "k_mesh": [4, 4, 1], "largest_force_eV_per_angstrom": 0.066, "relaxation_settled": true, "thickest_mixed_layer_angstrom": 0.0, "contact_atoms": 41, "contact_atoms_over_3.6_angstrom_from_the_semiconductors": 28, "structure_from_the_learned_potential": {"lattice_angstrom": [[6.157, 0.0, 0.0], [0.0, 9.236, 0.0], [-2.506, -1.552, 40.26]], "species": ["Pb", "Pb", "Pb", "Pb", "Pb", "Pb", "Pd", "Pd", "Pd", "Pd", "Pd", "Si", "Si", "Si", "Si", "Si", "Si", "C", "C", "C", "C", "C", "C", "Si", "Si", "Si", "Si", "Si", "Si", "C", "C", "C", "C", "C", "C", "Si", "Si", "Si", "Si", "Si", "Si", "C", "C", "C", "C", "C", "C", "Si", "Si", "Si", "Si", "Si", "Si", "C", "C", "C", "C", "C", "C", "Si", "Si", "Si", "Si", "Si", "Si", "C", "C", "C", "C", "C", "C", "Si", "Si", "Si", "Si", "Si", "Si", "C", "C", "C", "C", "C", "C", "Si", "Si", "Si", "Si", "Si", "Si", "C", "C", "C", "C", "C", "C", "Si", "Si", "Si", "Si", "Si", "Si", "C", "C", "C", "C", "C", "C", "Si", "Si", "Si", "Si", "Si", "Si", "C", "C", "C", "C", "C", "C", "Si", "Si", "Si", "Si", "Si", "Si", "C", "C", "C", "C", "C", "C", "Si", "Si", "Si", "Si", "Si", "Si", "Pd", "Pd", "Pd", "Pd", "Pd", "Pb", "Pb", "Pb", "Pb", "Pb", "Pb", "Pb", "Pd", "Pd", "Pd", "Pd", "Pb", "Pb", "Pb", "Pb", "Pb", "Pb", "Pb", "Pb", "Pd", "Pd", "Pd", "Pd", "Pb", "Pb"], "cartesian_positions_angstrom": [[2.056, 7.733, -14.874], [2.059, 4.595, -14.878], [5.285, 3.116, -14.864], [5.273, 9.213, -14.857], [4.924, 6.163, -13.55], [2.92, 1.558, -12.76], [3.066, 7.81, -12.177], [3.064, 4.525, -12.177], [0.056, 8.072, -12.14], [0.054, 4.256, -12.134], [-0.019, 1.547, -11.999], [4.622, 7.74, -10.404], [4.618, 4.586, -10.403], [1.56, 7.728, -10.382], [1.561, 4.597, -10.38], [4.496, 1.544, -10.32], [1.598, 1.545, -10.289], [4.634, 6.163, -9.327], [1.542, 6.163, -9.306], [4.604, 9.236, -9.246], [4.603, 3.088, -9.245], [1.542, 9.233, -9.229], [1.542, 3.092, -9.228], [3.089, 6.162, -8.208], [0.003, 6.162, -8.204], [6.15, 0.004, -8.161], [6.15, 3.084, -8.161], [3.078, 9.233, -8.148], [3.077, 3.09, -8.148], [6.154, 7.691, -7.092], [6.155, 4.632, -7.092], [3.08, 7.685, -7.087], [3.081, 4.638, -7.087], [6.153, 1.543, -7.075], [3.079, 1.543, -7.071], [1.539, 7.691, -5.994], [1.539, 4.627, -5.995], [4.618, 7.691, -5.992], [4.619, 4.628, -5.992], [1.538, 1.541, -5.986], [4.616, 1.541, -5.982], [1.538, 3.084, -4.904], [1.538, 6.159, -4.9], [1.538, -0.002, -4.903], [4.618, 3.084, -4.902], [4.618, 6.159, -4.898], [4.618, -0.002, -4.902], [3.079, 0.0, -3.81], [3.079, 3.079, -3.81], [3.079, 6.157, -3.81], [6.157, 0.0, -3.81], [6.157, 3.079, -3.81], [6.157, 6.157, -3.81], [3.079, 1.539, -2.721], [3.079, 4.618, -2.721], [3.079, 7.696, -2.721], [6.157, 1.539, -2.721], [6.157, 4.618, -2.721], [6.157, 7.696, -2.721], [4.618, 7.696, -1.633], [4.618, 1.539, -1.633], [4.618, 4.618, -1.633], [1.539, 7.696, -1.633], [1.539, 1.539, -1.633], [1.539, 4.618, -1.633], [4.618, 0.0, -0.544], [4.618, 3.079, -0.544], [4.618, 6.157, -0.544], [1.539, 0.0, -0.544], [1.539, 3.079, -0.544], [1.539, 6.157, -0.544], [0.0, 6.157, 0.544], [0.0, 0.0, 0.544], [0.0, 3.079, 0.544], [3.079, 6.157, 0.544], [3.079, 0.0, 0.544], [3.079, 3.079, 0.544], [0.0, 7.696, 1.633], [0.0, 1.539, 1.633], [0.0, 4.618, 1.633], [3.079, 7.696, 1.633], [3.079, 1.539, 1.633], [3.079, 4.618, 1.633], [1.539, 4.618, 2.721], [1.539, 7.696, 2.721], [1.539, 1.539, 2.721], [4.618, 4.618, 2.721], [4.618, 7.696, 2.721], [4.618, 1.539, 2.721], [1.539, 6.157, 3.81], [1.539, 0.0, 3.81], [1.539, 3.079, 3.81], [4.618, 6.157, 3.81], [4.618, 0.0, 3.81], [4.618, 3.079, 3.81], [3.079, 3.077, 4.899], [3.079, 6.156, 4.899], [3.079, -0.002, 4.898], [6.157, 3.077, 4.898], [6.157, 6.156, 4.898], [6.157, -0.002, 4.897], [6.157, 7.694, 5.99], [6.157, 1.537, 5.988], [6.157, 4.616, 5.989], [3.08, 1.537, 5.991], [3.079, 4.616, 5.992], [3.079, 7.694, 5.992], [1.538, 7.692, 7.078], [1.538, 1.537, 7.077], [1.538, 4.614, 7.079], [4.62, 1.536, 7.081], [4.62, 4.614, 7.081], [4.62, 7.692, 7.081], [1.538, 9.233, 8.166], [1.537, 3.073, 8.173], [1.537, 6.154, 8.173], [4.62, 6.153, 8.176], [4.62, 3.073, 8.176], [4.623, -0.004, 8.177], [3.074, 9.23, 9.251], [3.076, 3.076, 9.258], [3.076, 6.148, 9.258], [0.002, 6.149, 9.267], [0.01, 9.23, 9.265], [0.002, 3.076, 9.267], [3.072, 1.528, 10.344], [3.072, 7.696, 10.343], [3.066, 4.612, 10.346], [0.015, 1.532, 10.363], [6.154, 4.612, 10.361], [0.015, 7.693, 10.363], [4.615, 1.509, 11.424], [4.615, 7.711, 11.424], [4.601, 4.607, 11.452], [1.554, 1.553, 11.474], [1.554, 7.668, 11.473], [1.537, 4.61, 11.475], [4.507, 6.166, 13.178], [4.506, 3.048, 13.184], [1.78, 9.226, 13.211], [1.54, 6.145, 13.234], [1.541, 3.072, 13.236], [5.22, -0.007, 13.792], [2.771, 7.563, 15.478], [2.78, 1.664, 15.481], [5.917, 3.085, 15.64], [5.911, 6.143, 15.646], [2.744, 4.619, 16.993], [5.888, 0.001, 17.191], [4.281, 6.958, 17.965], [1.232, 2.312, 18.066], [1.23, 6.925, 18.069], [4.281, 2.281, 17.967], [2.779, -0.0, 18.827], [5.803, 4.617, 18.826], [5.839, 7.683, 20.48], [2.765, 3.06, 20.434], [2.767, 6.17, 20.434], [5.844, 1.545, 20.478], [5.88, 4.618, 22.107], [2.74, -0.001, 22.065], [1.222, 6.959, 22.993], [4.302, 2.296, 22.875], [4.299, 6.938, 22.885], [1.22, 2.274, 22.997], [5.801, -0.002, 23.83], [2.776, 4.616, 23.619]]}, "structure_relaxed_in_r2scan": {"lattice_angstrom": [[6.157, 0.0, 0.0], [0.0, 9.236, 0.0], [-2.716, -1.546, 40.168]], "species": ["Pb", "Pb", "Pb", "Pb", "Pb", "Pb", "Pd", "Pd", "Pd", "Pd", "Pd", "Si", "Si", "Si", "Si", "Si", "Si", "C", "C", "C", "C", "C", "C", "Si", "Si", "Si", "Si", "Si", "Si", "C", "C", "C", "C", "C", "C", "Si", "Si", "Si", "Si", "Si", "Si", "C", "C", "C", "C", "C", "C", "Si", "Si", "Si", "Si", "Si", "Si", "C", "C", "C", "C", "C", "C", "Si", "Si", "Si", "Si", "Si", "Si", "C", "C", "C", "C", "C", "C", "Si", "Si", "Si", "Si", "Si", "Si", "C", "C", "C", "C", "C", "C", "Si", "Si", "Si", "Si", "Si", "Si", "C", "C", "C", "C", "C", "C", "Si", "Si", "Si", "Si", "Si", "Si", "C", "C", "C", "C", "C", "C", "Si", "Si", "Si", "Si", "Si", "Si", "C", "C", "C", "C", "C", "C", "Si", "Si", "Si", "Si", "Si", "Si", "C", "C", "C", "C", "C", "C", "Si", "Si", "Si", "Si", "Si", "Si", "Pd", "Pd", "Pd", "Pd", "Pd", "Pb", "Pb", "Pb", "Pb", "Pb", "Pb", "Pb", "Pd", "Pd", "Pd", "Pd", "Pb", "Pb", "Pb", "Pb", "Pb", "Pb", "Pb", "Pb", "Pd", "Pd", "Pd", "Pd", "Pb", "Pb"], "cartesian_positions_angstrom": [[2.163, 7.759, -14.879], [2.162, 4.566, -14.879], [5.375, 3.129, -14.786], [5.374, 9.194, -14.786], [4.905, 6.16, -13.528], [2.893, 1.543, -12.778], [3.059, 7.818, -12.173], [3.059, 4.501, -12.174], [0.057, 8.038, -12.13], [0.057, 4.281, -12.129], [-0.039, 1.542, -12.069], [4.604, 7.73, -10.392], [4.603, 4.586, -10.392], [1.57, 7.715, -10.367], [1.571, 4.601, -10.367], [4.558, 1.54, -10.338], [1.525, 1.54, -10.31], [4.628, 6.158, -9.319], [1.543, 6.158, -9.295], [4.599, 9.232, -9.247], [4.599, 3.084, -9.247], [1.541, 9.229, -9.236], [1.541, 3.087, -9.236], [3.088, 6.158, -8.199], [0.0, 6.158, -8.201], [6.147, 0.002, -8.171], [6.147, 3.078, -8.171], [3.075, 9.232, -8.152], [3.075, 3.084, -8.152], [6.154, 7.69, -7.092], [6.154, 4.625, -7.092], [3.079, 7.685, -7.085], [3.079, 4.63, -7.085], [6.152, 1.54, -7.08], [3.077, 1.54, -7.073], [1.537, 7.69, -5.995], [1.537, 4.624, -5.995], [4.618, 7.691, -5.993], [4.618, 4.624, -5.992], [1.535, 1.54, -5.988], [4.617, 1.54, -5.986], [1.538, 3.082, -4.904], [1.537, 6.157, -4.901], [1.538, -0.003, -4.904], [4.618, 3.082, -4.902], [4.619, 6.158, -4.899], [4.618, -0.003, -4.902], [3.079, 0.0, -3.81], [3.079, 3.079, -3.81], [3.079, 6.157, -3.81], [6.157, 0.0, -3.81], [6.157, 3.079, -3.81], [6.157, 6.157, -3.81], [3.079, 1.539, -2.721], [3.079, 4.618, -2.721], [3.079, 7.696, -2.721], [6.157, 1.539, -2.721], [6.157, 4.618, -2.721], [6.157, 7.696, -2.721], [4.618, 7.696, -1.633], [4.618, 1.539, -1.633], [4.618, 4.618, -1.633], [1.539, 7.696, -1.633], [1.539, 1.539, -1.633], [1.539, 4.618, -1.633], [4.618, 0.0, -0.544], [4.618, 3.079, -0.544], [4.618, 6.157, -0.544], [1.539, 0.0, -0.544], [1.539, 3.079, -0.544], [1.539, 6.157, -0.544], [0.0, 6.157, 0.544], [0.0, 0.0, 0.544], [0.0, 3.079, 0.544], [3.079, 6.157, 0.544], [3.079, 0.0, 0.544], [3.079, 3.079, 0.544], [0.0, 7.696, 1.633], [0.0, 1.539, 1.633], [0.0, 4.618, 1.633], [3.079, 7.696, 1.633], [3.079, 1.539, 1.633], [3.079, 4.618, 1.633], [1.539, 4.618, 2.721], [1.539, 7.696, 2.721], [1.539, 1.539, 2.721], [4.618, 4.618, 2.721], [4.618, 7.696, 2.721], [4.618, 1.539, 2.721], [1.539, 6.157, 3.81], [1.539, 0.0, 3.81], [1.539, 3.079, 3.81], [4.618, 6.157, 3.81], [4.618, 0.0, 3.81], [4.618, 3.079, 3.81], [3.08, 3.078, 4.904], [3.08, 6.157, 4.904], [3.08, -0.0, 4.903], [6.158, 3.078, 4.903], [6.158, 6.157, 4.903], [6.157, -0.0, 4.902], [6.159, 7.698, 5.993], [6.158, 1.537, 5.994], [6.159, 4.617, 5.994], [3.082, 1.537, 5.996], [3.083, 4.617, 5.995], [3.082, 7.698, 5.996], [1.541, 7.698, 7.086], [1.541, 1.536, 7.086], [1.542, 4.617, 7.083], [4.622, 1.538, 7.09], [4.623, 4.617, 7.09], [4.622, 7.696, 7.09], [1.543, 9.235, 8.184], [1.542, 3.075, 8.17], [1.542, 6.159, 8.17], [4.624, 6.159, 8.182], [4.624, 3.075, 8.181], [4.626, -0.001, 8.186], [3.086, 9.234, 9.272], [3.076, 3.086, 9.264], [3.076, 6.147, 9.264], [0.013, 6.146, 9.273], [0.007, 9.234, 9.282], [0.013, 3.086, 9.273], [3.081, 1.534, 10.358], [3.081, 7.699, 10.358], [3.065, 4.617, 10.34], [0.02, 1.539, 10.372], [6.167, 4.616, 10.36], [0.02, 7.694, 10.371], [4.625, 1.686, 11.416], [4.625, 7.546, 11.415], [4.608, 4.617, 11.445], [1.558, 1.57, 11.486], [1.557, 7.662, 11.486], [1.544, 4.616, 11.494], [4.49, 6.135, 13.229], [4.49, 3.098, 13.228], [1.729, 9.234, 13.278], [1.586, 6.177, 13.263], [1.587, 3.055, 13.264], [5.113, -0.002, 13.688], [2.735, 7.566, 15.518], [2.735, 1.664, 15.52], [5.916, 3.04, 15.592], [5.916, 6.189, 15.593], [2.803, 4.616, 16.734], [5.892, -0.003, 16.92], [4.246, 6.996, 17.939], [1.198, 2.273, 18.055], [1.199, 6.958, 18.054], [4.246, 2.236, 17.94], [2.788, -0.003, 18.832], [5.759, 4.616, 18.702], [5.829, 7.669, 20.409], [2.743, 3.041, 20.409], [2.742, 6.189, 20.409], [5.83, 1.56, 20.41], [5.886, 4.615, 21.944], [2.682, -0.003, 22.046], [1.206, 6.938, 22.972], [4.31, 2.294, 22.756], [4.31, 6.937, 22.757], [1.206, 2.293, 22.972], [5.732, -0.002, 23.895], [2.775, 4.615, 23.612]]}}], "notes_on_the_results": {"notes": ["the search could add or remove atoms at the chemical potentials given, as if from a reservoir, and the interface energy includes what that gained; had the two crystals been their only source, with pure elements left over, the same cells would give 1.67 J/m², or less if those elements reacted in turn"]}, "run_times": ["structure search with the learned potential PET-MAD, 2 runs (135 to 167 atoms): 542 to 695 s each on 16 vCPUs (AMD EPYC).", "r²SCAN relaxation in our DFT code, 2 runs (135 to 167 atoms): 251 to 272 s each on 16 vCPUs (Intel Xeon).", "r²SCAN single point in our DFT code (135 atoms): 701 s on 16 vCPUs (Intel Xeon).", "r²SCAN single point in our DFT code (167 atoms): 144 s on 16 vCPUs (Intel Xeon)."]}